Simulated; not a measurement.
{"formula": "Zn2VO4", "space_group": "P4_122", "property": "refractive index and optical absorption", "method": {"name": "r²SCAN+U by independent particles, moved to HSE06's gap, without excitons, local fields, phonons or spin–orbit coupling", "program": "dft", "known_error": "We have no test on magnets, and in our tests on 54 other crystals with direct gaps over 1.2 eV, it missed the refractive index measured below the gap by 3% on average."}, "notes": ["The onsets share the error of HSE06's gap. In our tests on seven magnetic oxides of Ti or V, HSE06's gap was 0.9 to 2.2 eV wider than the measured one.", "Coordinates of k are in the reciprocal axes of the conventional cell.", "The remaining notes are on the crystal's structure and ground state.", "r²SCAN+U can choose the wrong magnetic order, or give one to a crystal that really has none.", "A U can give moments to a compound with one d electron that really has none, as it does the metal SrVO₃, and VO₂, whose ions really pair."], "caution": "Some of these results are doubtful; see the notes after them.", "structure": {"cell": {"a": 5.943, "c": 8.365}, "sites": [["Zn", "4a", 0, 0.2468, 0], ["Zn", "4c", 0.2524, 0.2524, 0.375], ["V", "4b", 0.5, 0.2437, 0], ["O", "8d", 0.0264, 0.269, 0.7501], ["O", "8d", 0.2695, 0.486, 0.9828]], "relaxed_in": "r²SCAN+U (U = 1 eV on V)", "starting_structure": "a calculated one from the Alexandria database"}, "values": {"refractive_index_at_long_wavelengths": 2.16, "electronic_permittivity": 4.67, "refractive_index_at_589_nm": 2.25, "refractive_index_at_589_nm_by_polarisation": {"across c": 2.28, "along c": 2.19}, "birefringence_at_long_wavelengths": 0.067, "birefringence_at_589_nm": 0.09, "abbe_number": 14, "onset_of_direct_absorption_at_1_per_μm_eV": 2.82, "onset_above_band_gap_eV": 0.07, "onset_of_direct_absorption_at_10_per_μm_eV": 4.0, "direct_absorption_at_589_nm_per_μm": 0, "efficiency_of_an_ideal_solar_cell_0.5_μm_thick_by_direct_absorption_percent": 5.3}, "ground_state": {"method": "r²SCAN+U", "program": "dft", "energy_above_hull_meV_per_atom": 19, "magnetic_order": "antiferromagnetic"}, "notes_on_the_results": {"notes": ["Every transition is moved up by 1.58 eV, which makes the least direct gap 2.80 eV, as in HSE06. The band gap in HSE06 is 2.76 eV, and without phonons nothing is absorbed between the two.", "The transition across r²SCAN+U's least direct gap, at a point near k = (0.05, 0.05, 0.43), is forbidden or nearly so: its Kane energy 2|p|²/m is under 0.01 eV. No transition at that point up to 3.0 eV higher has a mean Kane energy of 1 eV.", "Some polarisation reaches 1 per μm at 2.80 eV, and at 2.89 eV all of them do, a spread of 0.09 eV. By axis, it is first reached at 2.81 eV across c and 2.89 eV along c.", "Up to 10 eV, the mean ε₂, smoothed, has peaks of 0.82 at 3.0 eV, 3.6 at 4.4 eV, 3.3 at 5.1 eV and 5.6 at 8.0 eV.", "Sunlight (AM1.5G) offers 3.5 mA/cm² above the band gap of 2.76 eV, of which a film 500 nm thick on a mirror, with no reflection at its front, absorbs 2.4. With only the radiative loss of a perfect absorber with that gap, a film's efficiency would be 5.3%. That is as uncertain as the absorption near the edge.", "The shift exceeds the gap that it corrects, so the strength of the absorption near the edge is uncertain. Where that absorption is strong, the index is uncertain too, even at long wavelengths. In a magnet one shift for all transitions is crude, and those within an ion's own shell, which colour many such crystals, are missing.", "The order of its spins splits polarisations that the given structure makes alike, so the spread of the onsets is unsure, and the birefringence may owe something to that order."]}, "run_times": {"this_property": ["HSE06 single point with band energies (28 atoms, 32 k-points, bands at 1 k-point, spin-polarised): 3.5 min on 16 vCPUs (AMD EPYC).", "r²SCAN+U single point with independent-particle optics, 2 runs (28 atoms, 150 k-points, spin-polarised): 2.4 min (1 k-point for the optics, 55 empty bands) and 32 min (91 empty bands) on 16 vCPUs (AMD EPYC).", "Together these used 10 vCPU-hours."]}}